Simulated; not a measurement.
{"material": "amorphous Lu₀.₇Sn₀.₃O₁.₆₅ on GaN", "family": "amorphous insulators on GaN and silicon carbide", "design": {"channel": "GaN", "host": "Lu", "guest": "Sn", "share": 0.3, "nitrogen": 0}, "what": "one periodic stack of amorphous Lu₀.₇Sn₀.₃O₁.₆₅ and GaN(0001), with two interfaces", "formula": "Ga120Lu28Sn12H18N120O75", "method": "Quenched from the melt with the learned potential PET-MAD, and partly relaxed in r²SCAN with the channel's inner planes held. The barriers use this stack's line-up, HSE06 edges for the channel, and dielectric-dependent PBE0 edges for the vibrating glass. The channel is two mirrored halves, whose backs are capped with hydrogen and face each other across a gap.", "check_against_measurements": {"summary": "Barriers for holes were compared with 18 photoemission values from three groups, mostly of simple oxides on GaN. A change of insulator within one group's values was 0.63 eV off, against 1.03 eV for predicting no change, but among the metal oxides alone it was hardly better than predicting no change. Barriers for electrons failed the same check (1.6 eV off, no better than no change), and oxynitrides, the interface's own dipole and the other properties are unchecked.", "properties": {"barrier for holes": {"bar": "missed, with an error in a change of 0.63 eV, where 0.5 was allowed and predicting no change gives 1.03", "least_change_taken_as_resolved": "0.65 eV"}}, "failed": {"barrier for electrons": "an error in a change of 1.63 eV, against a bar of 0.50 and 1.60 for predicting no change"}}, "known_limit": "Against 12 measured cases on GaN and SiC, ten of this method's conduction edges were within about 0.8 eV, as often high as low. MgO's was about 3 eV too low, and that of an oxide of Al and Ti 1.5 eV too high. So a change in the barrier for electrons between insulators was no better than predicting none.", "caveats": ["By our own rule, a cell is partly crystallised if its cations' strongest Bragg peak is over half a perfect crystal's. Glassy ones have 0.15 to 0.4 of it, and some lie between.", "The hybrid's gaps of these glasses can miss those of real films by about 2 eV either way. Silica's is 9.9 eV against a measured 8.9 (Afanas'ev and Stesmans, 2000), and MgO's barriers on GaN are 2.3 eV for holes and 0.1 for electrons, against a measured 1.2 and 2.8 (Supardan and colleagues, 2019)."], "quench_ps": 13.8, "partly_crystallised": false, "strongest_bragg_peak_of_the_cations": 0.468, "barriers_ev": {"electrons": 0.433, "holes": 0.957}, "r2scan_gap_at_one_k_point_ev": 2.399, "largest_force_left_ev_angstrom": 0.704, "structure_from_learned_potential": {"lattice_angstrom": [[9.567, 5.524, 0.0], [-9.567, 5.524, 0.0], [0.0, 0.0, 44.79]], "sites_fractional": [["Ga", 0.9943, 0.4961, 0.627], ["Ga", 0.1638, 0.8263, 0.6278], ["Ga", 0.9979, 0.0011, 0.6257], ["Ga", 0.1661, 0.3356, 0.6266], ["Ga", 0.3359, 0.6673, 0.6251], ["Ga", 0.3286, 0.1625, 0.6245], ["Ga", 0.4999, 0.503, 0.6263], ["Ga", 0.6665, 0.8322, 0.6242], ["Ga", 0.5001, 0.0004, 0.6256], ["Ga", 0.6629, 0.3339, 0.6267], ["Ga", 0.8327, 0.671, 0.6275], ["Ga", 0.8317, 0.1654, 0.624], ["N", 0.1642, 0.6615, 0.6123], ["N", 0.3306, 0.9957, 0.6124], ["N", 0.1649, 0.1677, 0.612], ["N", 0.3329, 0.4994, 0.6119], ["N", 0.5007, 0.8354, 0.6113], ["N", 0.4966, 0.3323, 0.6125], ["N", 0.6663, 0.6656, 0.6114], ["N", 0.8314, 0.9986, 0.6106], ["N", 0.6643, 0.169, 0.6121], ["N", 0.8292, 0.501, 0.613], ["N", 0.0015, 0.8345, 0.6128], ["N", 0.999, 0.3339, 0.6116], ["Ga", 0.1661, 0.6659, 0.5687], ["Ga", 0.3326, 0.9987, 0.5685], ["Ga", 0.1661, 0.167, 0.5683], ["Ga", 0.3332, 0.4996, 0.5684], ["Ga", 0.5001, 0.8336, 0.5679], ["Ga", 0.5, 0.3335, 0.5685], ["Ga", 0.667, 0.6662, 0.5682], ["Ga", 0.8333, 0.9997, 0.5676], ["Ga", 0.6662, 0.1672, 0.5683], ["Ga", 0.833, 0.5004, 0.569], ["Ga", 0.0004, 0.8333, 0.5689], ["Ga", 0.0005, 0.3342, 0.5683], ["N", 0.0, 0.5, 0.5542], ["N", 0.1667, 0.8333, 0.5542], ["N", 0.0, 0.0, 0.5542], ["N", 0.1667, 0.3333, 0.5542], ["N", 0.3333, 0.6667, 0.5542], ["N", 0.3333, 0.1667, 0.5542], ["N", 0.5, 0.5, 0.5542], ["N", 0.6667, 0.8333, 0.5542], ["N", 0.5, 0.0, 0.5542], ["N", 0.6667, 0.3333, 0.5542], ["N", 0.8333, 0.6667, 0.5542], ["N", 0.8333, 0.1667, 0.5542], ["Ga", 0.0, 0.5, 0.5105], ["Ga", 0.1667, 0.8333, 0.5105], ["Ga", 0.0, 0.0, 0.5105], ["Ga", 0.1667, 0.3333, 0.5105], ["Ga", 0.3333, 0.6667, 0.5105], ["Ga", 0.3333, 0.1667, 0.5105], ["Ga", 0.5, 0.5, 0.5105], ["Ga", 0.6667, 0.8333, 0.5105], ["Ga", 0.5, 0.0, 0.5105], ["Ga", 0.6667, 0.3333, 0.5105], ["Ga", 0.8333, 0.6667, 0.5105], ["Ga", 0.8333, 0.1667, 0.5105], ["N", 0.1667, 0.6667, 0.4962], ["N", 0.3333, 1.0, 0.4962], ["N", 0.1667, 0.1667, 0.4962], ["N", 0.3333, 0.5, 0.4962], ["N", 0.5, 0.8333, 0.4962], ["N", 0.5, 0.3333, 0.4962], ["N", 0.6667, 0.6667, 0.4962], ["N", 0.8333, 1.0, 0.4962], ["N", 0.6667, 0.1667, 0.4962], ["N", 0.8333, 0.5, 0.4962], ["N", 0.0, 0.8333, 0.4962], ["N", 1.0, 0.3333, 0.4962], ["Ga", 0.1667, 0.6667, 0.4525], ["Ga", 0.3333, 1.0, 0.4525], ["Ga", 0.1667, 0.1667, 0.4525], ["Ga", 0.3333, 0.5, 0.4525], ["Ga", 0.5, 0.8333, 0.4525], ["Ga", 0.5, 0.3333, 0.4525], ["Ga", 0.6667, 0.6667, 0.4525], ["Ga", 0.8333, 1.0, 0.4525], ["Ga", 0.6667, 0.1667, 0.4525], ["Ga", 0.8333, 0.5, 0.4525], ["Ga", 0.0, 0.8333, 0.4525], ["Ga", 1.0, 0.3333, 0.4525], ["N", 0.0, 0.5, 0.4382], ["N", 0.1667, 0.8333, 0.4382], ["N", 0.0, 0.0, 0.4382], ["N", 0.1667, 0.3333, 0.4382], ["N", 0.3333, 0.6667, 0.4382], ["N", 0.3333, 0.1667, 0.4382], ["N", 0.5, 0.5, 0.4382], ["N", 0.6667, 0.8333, 0.4382], ["N", 0.5, 0.0, 0.4382], ["N", 0.6667, 0.3333, 0.4382], ["N", 0.8333, 0.6667, 0.4382], ["N", 0.8333, 0.1667, 0.4382], ["Ga", 0.0, 0.5, 0.3945], ["Ga", 0.1667, 0.8333, 0.3945], ["Ga", 0.0, 0.0, 0.3945], ["Ga", 0.1667, 0.3333, 0.3945], ["Ga", 0.3333, 0.6667, 0.3945], ["Ga", 0.3333, 0.1667, 0.3945], ["Ga", 0.5, 0.5, 0.3945], ["Ga", 0.6667, 0.8333, 0.3945], ["Ga", 0.5, 0.0, 0.3945], ["Ga", 0.6667, 0.3333, 0.3945], ["Ga", 0.8333, 0.6667, 0.3945], ["Ga", 0.8333, 0.1667, 0.3945], ["N", 0.1667, 0.6667, 0.3802], ["N", 0.3333, 1.0, 0.3802], ["N", 0.1667, 0.1667, 0.3802], ["N", 0.3333, 0.5, 0.3802], ["N", 0.5, 0.8333, 0.3802], ["N", 0.5, 0.3333, 0.3802], ["N", 0.6667, 0.6667, 0.3802], ["N", 0.8333, 1.0, 0.3802], ["N", 0.6667, 0.1667, 0.3802], ["N", 0.8333, 0.5, 0.3802], ["N", 0.0, 0.8333, 0.3802], ["N", 1.0, 0.3333, 0.3802], ["H", 0.3333, 1.0, 0.3574], ["H", 0.1667, 0.1667, 0.3574], ["H", 0.3333, 0.5, 0.3574], ["H", 0.5, 0.8333, 0.3574], ["H", 0.6667, 0.6667, 0.3574], ["H", 0.6667, 0.1667, 0.3574], ["H", 0.8333, 0.5, 0.3574], ["H", 0.0, 0.8333, 0.3574], ["H", 1.0, 0.3333, 0.3574], ["Ga", 0.0028, 0.4999, 0.9971], ["Ga", 0.1671, 0.8373, 0.0001], ["Ga", 1.0, 0.0008, 0.0012], ["Ga", 0.1628, 0.3309, 0.002], ["Ga", 0.3369, 0.6707, 0.9987], ["Ga", 0.3344, 0.1676, 0.0036], ["Ga", 0.501, 0.5011, 0.0028], ["Ga", 0.6643, 0.8335, 0.001], ["Ga", 0.501, 0.0042, 0.9978], ["Ga", 0.6699, 0.338, 0.9979], ["Ga", 0.8352, 0.668, 0.0017], ["Ga", 0.8326, 0.1689, 0.9995], ["N", 0.1675, 0.6687, 0.0128], ["N", 0.3345, 0.9997, 0.0145], ["N", 0.1655, 0.1659, 0.0159], ["N", 0.3316, 0.5012, 0.0144], ["N", 0.4994, 0.8382, 0.0142], ["N", 0.5047, 0.3355, 0.015], ["N", 0.6679, 0.6682, 0.0151], ["N", 0.8324, 0.0025, 0.0142], ["N", 0.6669, 0.1701, 0.0132], ["N", 0.8371, 0.5003, 0.0135], ["N", 0.0014, 0.8351, 0.0151], ["N", 0.9977, 0.3338, 0.0142], ["Ga", 0.1665, 0.6664, 0.057], ["Ga", 0.3339, 0.9991, 0.0581], ["Ga", 0.1661, 0.1664, 0.0589], ["Ga", 0.3329, 0.5007, 0.0581], ["Ga", 0.4995, 0.8343, 0.0576], ["Ga", 0.5019, 0.3338, 0.0584], ["Ga", 0.6673, 0.6673, 0.0585], ["Ga", 0.8332, 0.0007, 0.0579], ["Ga", 0.6664, 0.1671, 0.0572], ["Ga", 0.8341, 0.4992, 0.0574], ["Ga", 0.0007, 0.8337, 0.0584], ["Ga", 0.9991, 0.3336, 0.0578], ["N", 0.0, 0.5, 0.0723], ["N", 0.1667, 0.8333, 0.0723], ["N", 0.0, 0.0, 0.0723], ["N", 0.1667, 0.3333, 0.0723], ["N", 0.3333, 0.6667, 0.0723], ["N", 0.3333, 0.1667, 0.0723], ["N", 0.5, 0.5, 0.0723], ["N", 0.6667, 0.8333, 0.0723], ["N", 0.5, 0.0, 0.0723], ["N", 0.6667, 0.3333, 0.0723], ["N", 0.8333, 0.6667, 0.0723], ["N", 0.8333, 0.1667, 0.0723], ["Ga", 0.0, 0.5, 0.116], ["Ga", 0.1667, 0.8333, 0.116], ["Ga", 0.0, 0.0, 0.116], ["Ga", 0.1667, 0.3333, 0.116], ["Ga", 0.3333, 0.6667, 0.116], ["Ga", 0.3333, 0.1667, 0.116], ["Ga", 0.5, 0.5, 0.116], ["Ga", 0.6667, 0.8333, 0.116], ["Ga", 0.5, 0.0, 0.116], ["Ga", 0.6667, 0.3333, 0.116], ["Ga", 0.8333, 0.6667, 0.116], ["Ga", 0.8333, 0.1667, 0.116], ["N", 0.1667, 0.6667, 0.1303], ["N", 0.3333, 1.0, 0.1303], ["N", 0.1667, 0.1667, 0.1303], ["N", 0.3333, 0.5, 0.1303], ["N", 0.5, 0.8333, 0.1303], ["N", 0.5, 0.3333, 0.1303], ["N", 0.6667, 0.6667, 0.1303], ["N", 0.8333, 1.0, 0.1303], ["N", 0.6667, 0.1667, 0.1303], ["N", 0.8333, 0.5, 0.1303], ["N", 0.0, 0.8333, 0.1303], ["N", 1.0, 0.3333, 0.1303], ["Ga", 0.1667, 0.6667, 0.174], ["Ga", 0.3333, 1.0, 0.174], ["Ga", 0.1667, 0.1667, 0.174], ["Ga", 0.3333, 0.5, 0.174], ["Ga", 0.5, 0.8333, 0.174], ["Ga", 0.5, 0.3333, 0.174], ["Ga", 0.6667, 0.6667, 0.174], ["Ga", 0.8333, 1.0, 0.174], ["Ga", 0.6667, 0.1667, 0.174], ["Ga", 0.8333, 0.5, 0.174], ["Ga", 0.0, 0.8333, 0.174], ["Ga", 1.0, 0.3333, 0.174], ["N", 0.0, 0.5, 0.1882], ["N", 0.1667, 0.8333, 0.1882], ["N", 0.0, 0.0, 0.1882], ["N", 0.1667, 0.3333, 0.1882], ["N", 0.3333, 0.6667, 0.1882], ["N", 0.3333, 0.1667, 0.1882], ["N", 0.5, 0.5, 0.1882], ["N", 0.6667, 0.8333, 0.1882], ["N", 0.5, 0.0, 0.1882], ["N", 0.6667, 0.3333, 0.1882], ["N", 0.8333, 0.6667, 0.1882], ["N", 0.8333, 0.1667, 0.1882], ["Ga", 0.0, 0.5, 0.2319], ["Ga", 0.1667, 0.8333, 0.2319], ["Ga", 0.0, 0.0, 0.2319], ["Ga", 0.1667, 0.3333, 0.2319], ["Ga", 0.3333, 0.6667, 0.2319], ["Ga", 0.3333, 0.1667, 0.2319], ["Ga", 0.5, 0.5, 0.2319], ["Ga", 0.6667, 0.8333, 0.2319], ["Ga", 0.5, 0.0, 0.2319], ["Ga", 0.6667, 0.3333, 0.2319], ["Ga", 0.8333, 0.6667, 0.2319], ["Ga", 0.8333, 0.1667, 0.2319], ["N", 0.1667, 0.6667, 0.2462], ["N", 0.3333, 1.0, 0.2462], ["N", 0.1667, 0.1667, 0.2462], ["N", 0.3333, 0.5, 0.2462], ["N", 0.5, 0.8333, 0.2462], ["N", 0.5, 0.3333, 0.2462], ["N", 0.6667, 0.6667, 0.2462], ["N", 0.8333, 1.0, 0.2462], ["N", 0.6667, 0.1667, 0.2462], ["N", 0.8333, 0.5, 0.2462], ["N", 0.0, 0.8333, 0.2462], ["N", 1.0, 0.3333, 0.2462], ["H", 0.3333, 1.0, 0.269], ["H", 0.1667, 0.1667, 0.269], ["H", 0.3333, 0.5, 0.269], ["H", 0.5, 0.8333, 0.269], ["H", 0.6667, 0.6667, 0.269], ["H", 0.6667, 0.1667, 0.269], ["H", 0.8333, 0.5, 0.269], ["H", 0.0, 0.8333, 0.269], ["H", 1.0, 0.3333, 0.269], ["O", 0.3326, 0.1549, 0.6667], ["O", 0.5359, 0.1907, 0.9035], ["Lu", 0.4384, 0.3981, 0.8075], ["O", 0.8484, 0.6696, 0.9608], ["O", 0.8961, 0.235, 0.7197], ["Lu", 0.8248, 0.1478, 0.8664], ["O", 0.4941, 0.4937, 0.9612], ["Lu", 0.9509, 0.4932, 0.8737], ["O", 0.6331, 0.4564, 0.7795], ["O", 0.3332, 0.1772, 0.9628], ["O", 0.479, 0.5588, 0.7673], ["O", 0.5351, 0.0477, 0.7863], ["O", 0.499, 0.0891, 0.7245], ["O", 0.5104, 0.001, 0.668], ["Lu", 0.8287, 0.849, 0.6952], ["O", 0.0308, 0.4965, 0.9563], ["O", 0.3713, 0.179, 0.7857], ["O", 0.7154, 0.8711, 0.7826], ["O", 0.9811, 0.0125, 0.6665], ["O", 0.1903, 0.8286, 0.7885], ["Lu", 0.953, 0.4169, 0.7516], ["O", 0.9028, 0.5403, 0.78], ["Lu", 0.5096, 0.6607, 0.9324], ["O", 0.8034, 0.7947, 0.9126], ["O", 0.58, 0.5333, 0.9038], ["O", 0.7205, 0.8932, 0.8435], ["Lu", 0.1843, 0.6837, 0.9339], ["O", 0.2311, 0.3394, 0.7835], ["Lu", 0.1267, 0.8478, 0.868], ["Lu", 0.5671, 0.8954, 0.8109], ["O", 0.9887, 0.6771, 0.9089], ["Sn", 0.485, 0.9014, 0.879], ["O", 0.3147, 0.8707, 0.9006], ["O", 0.8398, 0.3115, 0.9041], ["O", 0.6602, 0.8172, 0.6655], ["Lu", 0.853, 0.0607, 0.754], ["O", 0.3815, 0.742, 0.7822], ["Sn", 0.4695, 0.3321, 0.6863], ["O", 0.353, 0.3774, 0.8538], ["O", 0.096, 0.3317, 0.8706], ["O", 0.1498, 0.5607, 0.8952], ["Lu", 0.7577, 0.532, 0.9243], ["Lu", 0.4284, 0.09, 0.8241], ["O", 0.3634, 0.8491, 0.8387], ["O", 0.763, 0.5166, 0.8712], ["Sn", 0.2874, 0.5075, 0.8732], ["Lu", 0.1713, 0.6183, 0.6932], ["O", 0.6848, 0.9499, 0.716], ["Lu", 0.039, 0.3417, 0.9247], ["Lu", 0.134, 0.1465, 0.8738], ["O", 0.1761, 0.8093, 0.6683], ["O", 0.9792, 0.9812, 0.9603], ["Lu", 0.694, 0.1751, 0.6989], ["Sn", 0.6727, 0.1836, 0.9326], ["Lu", 0.514, 0.3466, 0.8766], ["Sn", 0.0002, 0.1895, 0.6881], ["O", 0.6493, 0.824, 0.9605], ["Sn", 0.2913, 0.5344, 0.7652], ["Sn", 0.3267, 0.3328, 0.9421], ["Lu", 0.8139, 0.9806, 0.934], ["Lu", 0.3652, 0.9127, 0.7573], ["Lu", 0.3085, 0.9809, 0.6946], ["O", 0.4762, 0.7123, 0.884], ["Lu", 0.0019, 0.7471, 0.7611], ["O", 0.8296, 0.1627, 0.6646], ["O", 0.3547, 0.8066, 0.7156], ["O", 0.1609, 0.3419, 0.6679], ["O", 0.0127, 0.0764, 0.7226], ["O", 0.1658, 0.8524, 0.9576], ["O", 0.5069, 0.5031, 0.6676], ["O", 0.6224, 0.5971, 0.8249], ["O", 0.5994, 0.0524, 0.8487], ["O", 0.8276, 0.1693, 0.9569], ["Lu", 0.1975, 0.1382, 0.7562], ["O", 0.0166, 0.623, 0.7238], ["O", 0.8019, 0.7209, 0.7358], ["O", 0.1236, 0.9714, 0.9059], ["O", 0.8816, 0.3412, 0.8391], ["O", 0.5027, 0.0405, 0.9569], ["O", 0.3515, 0.6841, 0.9576], ["O", 0.0063, 0.0155, 0.78], ["O", 0.9799, 0.1206, 0.8363], ["O", 0.2595, 0.551, 0.8316], ["O", 0.6905, 0.3539, 0.9556], ["O", 0.6595, 0.0107, 0.9057], ["Sn", 0.895, 0.9267, 0.8176], ["O", 0.2989, 0.4689, 0.9172], ["Lu", 0.0542, 0.3285, 0.8162], ["Lu", 0.7757, 0.5031, 0.8184], ["O", 0.8353, 0.6906, 0.6688], ["O", 0.6483, 0.3328, 0.6703], ["O", 0.4091, 0.2854, 0.7275], ["O", 0.0489, 0.6562, 0.841], ["O", 0.1201, 0.5182, 0.7858], ["Lu", 0.5594, 0.2597, 0.7568], ["Lu", 0.7146, 0.7092, 0.8681], ["Lu", 0.3369, 0.0529, 0.9265], ["O", 0.359, 0.6769, 0.6662], ["O", 0.7421, 0.3584, 0.7271], ["O", 0.8639, 0.74, 0.7986], ["O", 0.9046, 0.2358, 0.7801], ["O", 0.1794, 0.4891, 0.7286], ["O", 0.9771, 0.4964, 0.6682], ["Lu", 0.8407, 0.5338, 0.6953], ["O", 0.3196, 0.2333, 0.9051], ["O", 0.5582, 0.308, 0.8318], ["Sn", 0.2072, 0.6882, 0.8139], ["O", 0.9429, 0.8545, 0.8546], ["Sn", 0.5164, 0.8391, 0.6885], ["Sn", 0.9878, 0.8338, 0.9352], ["Sn", 0.6829, 0.6667, 0.7751], ["O", 0.1501, 0.3023, 0.961], ["O", 0.201, 0.9537, 0.7362], ["O", 0.2545, 0.0552, 0.8512], ["O", 0.9577, 0.1268, 0.9027]]}, "structure_after_r2scan": {"lattice_angstrom": [[9.567, 5.524, 0.0], [-9.567, 5.524, 0.0], [0.0, 0.0, 44.79]], "sites_fractional": [["Ga", 0.9966, 0.4962, 0.627], ["Ga", 0.1661, 0.8264, 0.6279], ["Ga", 0.9993, 0.0009, 0.6259], ["Ga", 0.1682, 0.3356, 0.6264], ["Ga", 0.338, 0.6675, 0.6256], ["Ga", 0.3299, 0.1614, 0.6245], ["Ga", 0.5013, 0.5033, 0.6257], ["Ga", 0.667, 0.8317, 0.6244], ["Ga", 0.5023, 0.9991, 0.6266], ["Ga", 0.6648, 0.3338, 0.6269], ["Ga", 0.8339, 0.6706, 0.6273], ["Ga", 0.8338, 0.1653, 0.6242], ["N", 0.1663, 0.6615, 0.6124], ["N", 0.3333, 0.9956, 0.6125], ["N", 0.1665, 0.1671, 0.6119], ["N", 0.3344, 0.4999, 0.6116], ["N", 0.5019, 0.8351, 0.6112], ["N", 0.4982, 0.3319, 0.6124], ["N", 0.6679, 0.6659, 0.6112], ["N", 0.8325, 0.9981, 0.6107], ["N", 0.6658, 0.1685, 0.6124], ["N", 0.8309, 0.5007, 0.613], ["N", 0.0032, 0.8345, 0.6129], ["N", 0.0008, 0.3338, 0.6115], ["Ga", 0.1664, 0.6659, 0.5689], ["Ga", 0.3331, 0.9986, 0.5688], ["Ga", 0.1663, 0.1669, 0.5684], ["Ga", 0.3333, 0.4999, 0.5684], ["Ga", 0.5002, 0.8337, 0.5681], ["Ga", 0.5002, 0.3335, 0.5686], ["Ga", 0.6672, 0.6664, 0.5682], ["Ga", 0.8333, 0.9996, 0.5678], ["Ga", 0.6662, 0.167, 0.5686], ["Ga", 0.8331, 0.5003, 0.5691], ["Ga", 0.0007, 0.8334, 0.5691], ["Ga", 0.0007, 0.3342, 0.5684], ["N", 0.0, 0.5, 0.5542], ["N", 0.1667, 0.8333, 0.5542], ["N", 0.0, 0.0, 0.5542], ["N", 0.1667, 0.3333, 0.5542], ["N", 0.3333, 0.6667, 0.5542], ["N", 0.3333, 0.1667, 0.5542], ["N", 0.5, 0.5, 0.5542], ["N", 0.6667, 0.8333, 0.5542], ["N", 0.5, 0.0, 0.5542], ["N", 0.6667, 0.3333, 0.5542], ["N", 0.8333, 0.6667, 0.5542], ["N", 0.8333, 0.1667, 0.5542], ["Ga", 0.0, 0.5, 0.5105], ["Ga", 0.1667, 0.8333, 0.5105], ["Ga", 0.0, 0.0, 0.5105], ["Ga", 0.1667, 0.3333, 0.5105], ["Ga", 0.3333, 0.6667, 0.5105], ["Ga", 0.3333, 0.1667, 0.5105], ["Ga", 0.5, 0.5, 0.5105], ["Ga", 0.6667, 0.8333, 0.5105], ["Ga", 0.5, 0.0, 0.5105], ["Ga", 0.6667, 0.3333, 0.5105], ["Ga", 0.8333, 0.6667, 0.5105], ["Ga", 0.8333, 0.1667, 0.5105], ["N", 0.1667, 0.6667, 0.4962], ["N", 0.3333, 1.0, 0.4962], ["N", 0.1667, 0.1667, 0.4962], ["N", 0.3333, 0.5, 0.4962], ["N", 0.5, 0.8333, 0.4962], ["N", 0.5, 0.3333, 0.4962], ["N", 0.6667, 0.6667, 0.4962], ["N", 0.8333, 1.0, 0.4962], ["N", 0.6667, 0.1667, 0.4962], ["N", 0.8333, 0.5, 0.4962], ["N", 0.0, 0.8333, 0.4962], ["N", 1.0, 0.3333, 0.4962], ["Ga", 0.1667, 0.6667, 0.4525], ["Ga", 0.3333, 1.0, 0.4525], ["Ga", 0.1667, 0.1667, 0.4525], ["Ga", 0.3333, 0.5, 0.4525], ["Ga", 0.5, 0.8333, 0.4525], ["Ga", 0.5, 0.3333, 0.4525], ["Ga", 0.6667, 0.6667, 0.4525], ["Ga", 0.8333, 1.0, 0.4525], ["Ga", 0.6667, 0.1667, 0.4525], ["Ga", 0.8333, 0.5, 0.4525], ["Ga", 0.0, 0.8333, 0.4525], ["Ga", 1.0, 0.3333, 0.4525], ["N", 0.0, 0.5, 0.4382], ["N", 0.1667, 0.8333, 0.4382], ["N", 0.0, 0.0, 0.4382], ["N", 0.1667, 0.3333, 0.4382], ["N", 0.3333, 0.6667, 0.4382], ["N", 0.3333, 0.1667, 0.4382], ["N", 0.5, 0.5, 0.4382], ["N", 0.6667, 0.8333, 0.4382], ["N", 0.5, 0.0, 0.4382], ["N", 0.6667, 0.3333, 0.4382], ["N", 0.8333, 0.6667, 0.4382], ["N", 0.8333, 0.1667, 0.4382], ["Ga", 0.0, 0.5, 0.3945], ["Ga", 0.1667, 0.8333, 0.3945], ["Ga", 0.0, 0.0, 0.3945], ["Ga", 0.1667, 0.3333, 0.3945], ["Ga", 0.3333, 0.6667, 0.3945], ["Ga", 0.3333, 0.1667, 0.3945], ["Ga", 0.5, 0.5, 0.3945], ["Ga", 0.6667, 0.8333, 0.3945], ["Ga", 0.5, 0.0, 0.3945], ["Ga", 0.6667, 0.3333, 0.3945], ["Ga", 0.8333, 0.6667, 0.3945], ["Ga", 0.8333, 0.1667, 0.3945], ["N", 0.1667, 0.6667, 0.3802], ["N", 0.3333, 1.0, 0.3802], ["N", 0.1667, 0.1667, 0.3802], ["N", 0.3333, 0.5, 0.3802], ["N", 0.5, 0.8333, 0.3802], ["N", 0.5, 0.3333, 0.3802], ["N", 0.6667, 0.6667, 0.3802], ["N", 0.8333, 1.0, 0.3802], ["N", 0.6667, 0.1667, 0.3802], ["N", 0.8333, 0.5, 0.3802], ["N", 0.0, 0.8333, 0.3802], ["N", 1.0, 0.3333, 0.3802], ["H", 0.3333, 1.0, 0.3574], ["H", 0.1667, 0.1667, 0.3574], ["H", 0.3333, 0.5, 0.3574], ["H", 0.5, 0.8333, 0.3574], ["H", 0.6667, 0.6667, 0.3574], ["H", 0.6667, 0.1667, 0.3574], ["H", 0.8333, 0.5, 0.3574], ["H", 0.0, 0.8333, 0.3574], ["H", 1.0, 0.3333, 0.3574], ["Ga", 0.0023, 0.5003, 0.9984], ["Ga", 0.1669, 0.835, 0.9998], ["Ga", 0.0012, 0.9995, 0.0007], ["Ga", 0.1636, 0.3306, 0.0018], ["Ga", 0.3375, 0.669, 0.9987], ["Ga", 0.3336, 0.1661, 0.0033], ["Ga", 0.4989, 0.4977, 0.0034], ["Ga", 0.6651, 0.833, 0.0011], ["Ga", 0.4998, 0.0014, 0.9984], ["Ga", 0.667, 0.3329, 0.0004], ["Ga", 0.8349, 0.6674, 0.0021], ["Ga", 0.8327, 0.1681, 0.0002], ["N", 0.1686, 0.6683, 0.0133], ["N", 0.3336, 0.9983, 0.0145], ["N", 0.1653, 0.165, 0.0157], ["N", 0.3307, 0.4999, 0.0149], ["N", 0.5, 0.8365, 0.0143], ["N", 0.5023, 0.3324, 0.0158], ["N", 0.6671, 0.6666, 0.0151], ["N", 0.8342, 0.0018, 0.0141], ["N", 0.6662, 0.1658, 0.0142], ["N", 0.8356, 0.4993, 0.0142], ["N", 0.0019, 0.8342, 0.0151], ["N", 0.9983, 0.3333, 0.0144], ["Ga", 0.167, 0.6668, 0.0571], ["Ga", 0.3336, 0.9989, 0.0579], ["Ga", 0.166, 0.1663, 0.0586], ["Ga", 0.3325, 0.5006, 0.0582], ["Ga", 0.4995, 0.834, 0.0576], ["Ga", 0.5009, 0.3332, 0.0588], ["Ga", 0.6671, 0.6672, 0.0585], ["Ga", 0.8335, 0.0006, 0.0578], ["Ga", 0.6662, 0.1661, 0.0577], ["Ga", 0.8341, 0.4996, 0.0577], ["Ga", 0.0009, 0.8338, 0.0583], ["Ga", 0.9994, 0.3336, 0.0579], ["N", 0.0, 0.5, 0.0723], ["N", 0.1667, 0.8333, 0.0723], ["N", 0.0, 0.0, 0.0723], ["N", 0.1667, 0.3333, 0.0723], ["N", 0.3333, 0.6667, 0.0723], ["N", 0.3333, 0.1667, 0.0723], ["N", 0.5, 0.5, 0.0723], ["N", 0.6667, 0.8333, 0.0723], ["N", 0.5, 0.0, 0.0723], ["N", 0.6667, 0.3333, 0.0723], ["N", 0.8333, 0.6667, 0.0723], ["N", 0.8333, 0.1667, 0.0723], ["Ga", 0.0, 0.5, 0.116], ["Ga", 0.1667, 0.8333, 0.116], ["Ga", 0.0, 0.0, 0.116], ["Ga", 0.1667, 0.3333, 0.116], ["Ga", 0.3333, 0.6667, 0.116], ["Ga", 0.3333, 0.1667, 0.116], ["Ga", 0.5, 0.5, 0.116], ["Ga", 0.6667, 0.8333, 0.116], ["Ga", 0.5, 0.0, 0.116], ["Ga", 0.6667, 0.3333, 0.116], ["Ga", 0.8333, 0.6667, 0.116], ["Ga", 0.8333, 0.1667, 0.116], ["N", 0.1667, 0.6667, 0.1303], ["N", 0.3333, 1.0, 0.1303], ["N", 0.1667, 0.1667, 0.1303], ["N", 0.3333, 0.5, 0.1303], ["N", 0.5, 0.8333, 0.1303], ["N", 0.5, 0.3333, 0.1303], ["N", 0.6667, 0.6667, 0.1303], ["N", 0.8333, 1.0, 0.1303], ["N", 0.6667, 0.1667, 0.1303], ["N", 0.8333, 0.5, 0.1303], ["N", 0.0, 0.8333, 0.1303], ["N", 1.0, 0.3333, 0.1303], ["Ga", 0.1667, 0.6667, 0.174], ["Ga", 0.3333, 1.0, 0.174], ["Ga", 0.1667, 0.1667, 0.174], ["Ga", 0.3333, 0.5, 0.174], ["Ga", 0.5, 0.8333, 0.174], ["Ga", 0.5, 0.3333, 0.174], ["Ga", 0.6667, 0.6667, 0.174], ["Ga", 0.8333, 1.0, 0.174], ["Ga", 0.6667, 0.1667, 0.174], ["Ga", 0.8333, 0.5, 0.174], ["Ga", 0.0, 0.8333, 0.174], ["Ga", 1.0, 0.3333, 0.174], ["N", 0.0, 0.5, 0.1882], ["N", 0.1667, 0.8333, 0.1882], ["N", 0.0, 0.0, 0.1882], ["N", 0.1667, 0.3333, 0.1882], ["N", 0.3333, 0.6667, 0.1882], ["N", 0.3333, 0.1667, 0.1882], ["N", 0.5, 0.5, 0.1882], ["N", 0.6667, 0.8333, 0.1882], ["N", 0.5, 0.0, 0.1882], ["N", 0.6667, 0.3333, 0.1882], ["N", 0.8333, 0.6667, 0.1882], ["N", 0.8333, 0.1667, 0.1882], ["Ga", 0.0, 0.5, 0.2319], ["Ga", 0.1667, 0.8333, 0.2319], ["Ga", 0.0, 0.0, 0.2319], ["Ga", 0.1667, 0.3333, 0.2319], ["Ga", 0.3333, 0.6667, 0.2319], ["Ga", 0.3333, 0.1667, 0.2319], ["Ga", 0.5, 0.5, 0.2319], ["Ga", 0.6667, 0.8333, 0.2319], ["Ga", 0.5, 0.0, 0.2319], ["Ga", 0.6667, 0.3333, 0.2319], ["Ga", 0.8333, 0.6667, 0.2319], ["Ga", 0.8333, 0.1667, 0.2319], ["N", 0.1667, 0.6667, 0.2462], ["N", 0.3333, 1.0, 0.2462], ["N", 0.1667, 0.1667, 0.2462], ["N", 0.3333, 0.5, 0.2462], ["N", 0.5, 0.8333, 0.2462], ["N", 0.5, 0.3333, 0.2462], ["N", 0.6667, 0.6667, 0.2462], ["N", 0.8333, 1.0, 0.2462], ["N", 0.6667, 0.1667, 0.2462], ["N", 0.8333, 0.5, 0.2462], ["N", 0.0, 0.8333, 0.2462], ["N", 1.0, 0.3333, 0.2462], ["H", 0.3333, 1.0, 0.269], ["H", 0.1667, 0.1667, 0.269], ["H", 0.3333, 0.5, 0.269], ["H", 0.5, 0.8333, 0.269], ["H", 0.6667, 0.6667, 0.269], ["H", 0.6667, 0.1667, 0.269], ["H", 0.8333, 0.5, 0.269], ["H", 0.0, 0.8333, 0.269], ["H", 1.0, 0.3333, 0.269], ["O", 0.3366, 0.1535, 0.6665], ["O", 0.5312, 0.1736, 0.9034], ["Lu", 0.4521, 0.4166, 0.8121], ["O", 0.8497, 0.668, 0.9612], ["O", 0.9003, 0.2335, 0.7197], ["Lu", 0.8168, 0.115, 0.863], ["O", 0.4845, 0.4839, 0.9627], ["Lu", 0.9448, 0.4878, 0.8724], ["O", 0.6244, 0.465, 0.7791], ["O", 0.3285, 0.1724, 0.9626], ["O", 0.5045, 0.6182, 0.7434], ["O", 0.543, 0.0192, 0.7897], ["O", 0.507, 0.0914, 0.7253], ["O", 0.516, 0.9977, 0.6687], ["Lu", 0.8293, 0.8484, 0.6943], ["O", 0.0229, 0.5, 0.9575], ["O", 0.3794, 0.1402, 0.7813], ["O", 0.7345, 0.8847, 0.7826], ["O", 0.9841, 0.0134, 0.6666], ["O", 0.1905, 0.8195, 0.788], ["Lu", 0.9689, 0.415, 0.7511], ["O", 0.9171, 0.5388, 0.7788], ["Lu", 0.5235, 0.6555, 0.9334], ["O", 0.8165, 0.814, 0.9108], ["O", 0.6188, 0.5326, 0.9093], ["O", 0.7308, 0.8844, 0.8454], ["Lu", 0.189, 0.6783, 0.933], ["O", 0.2741, 0.3559, 0.7824], ["Lu", 0.1432, 0.8423, 0.8652], ["Lu", 0.565, 0.8577, 0.8121], ["O", 0.9902, 0.6696, 0.9085], ["Sn", 0.4829, 0.8966, 0.8801], ["O", 0.3123, 0.86, 0.9021], ["O", 0.8294, 0.3383, 0.9096], ["O", 0.6606, 0.8155, 0.6654], ["Lu", 0.8676, 0.0646, 0.754], ["O", 0.3831, 0.7331, 0.7823], ["Sn", 0.4704, 0.334, 0.6851], ["O", 0.4499, 0.4646, 0.8582], ["O", 0.1585, 0.3175, 0.8635], ["O", 0.1327, 0.5264, 0.8964], ["Lu", 0.7817, 0.5078, 0.9293], ["Lu", 0.4406, 0.0848, 0.8237], ["O", 0.3444, 0.8403, 0.8417], ["O", 0.7658, 0.5232, 0.8638], ["Sn", 0.3039, 0.5098, 0.8742], ["Lu", 0.1764, 0.6199, 0.6934], ["O", 0.6967, 0.9518, 0.7155], ["Lu", 0.0258, 0.3396, 0.9274], ["Lu", 0.1231, 0.117, 0.8735], ["O", 0.1823, 0.8113, 0.6681], ["O", 0.985, 0.9794, 0.9596], ["Lu", 0.6985, 0.1737, 0.699], ["Sn", 0.6659, 0.1727, 0.9335], ["Lu", 0.5357, 0.3503, 0.8782], ["Sn", 0.0078, 0.1923, 0.6883], ["O", 0.6578, 0.8266, 0.9606], ["Sn", 0.3137, 0.5404, 0.7612], ["Sn", 0.3232, 0.3271, 0.941], ["Lu", 0.8205, 0.9856, 0.934], ["Lu", 0.376, 0.9207, 0.7592], ["Lu", 0.3163, 0.9802, 0.695], ["O", 0.4804, 0.7146, 0.8869], ["Lu", 0.0092, 0.753, 0.7597], ["O", 0.8377, 0.1672, 0.6647], ["O", 0.3588, 0.8077, 0.7166], ["O", 0.168, 0.3417, 0.6675], ["O", 0.0329, 0.0897, 0.7229], ["O", 0.1643, 0.8432, 0.9575], ["O", 0.5053, 0.5036, 0.6668], ["O", 0.5766, 0.6376, 0.8109], ["O", 0.5974, 0.0341, 0.8488], ["O", 0.8294, 0.1712, 0.9576], ["Lu", 0.2078, 0.1318, 0.7557], ["O", 0.0236, 0.6258, 0.7235], ["O", 0.8122, 0.7246, 0.7342], ["O", 0.1265, 0.9599, 0.9052], ["O", 0.9028, 0.3212, 0.8437], ["O", 0.498, 0.0304, 0.9575], ["O", 0.3536, 0.6795, 0.9579], ["O", 0.0179, 0.0025, 0.7792], ["O", 0.9802, 0.1068, 0.8349], ["O", 0.259, 0.5501, 0.834], ["O", 0.6777, 0.3346, 0.9592], ["O", 0.6616, 0.01, 0.9064], ["Sn", 0.897, 0.9146, 0.8161], ["O", 0.3155, 0.4757, 0.9178], ["Lu", 0.073, 0.3271, 0.8176], ["Lu", 0.7919, 0.5159, 0.8137], ["O", 0.8356, 0.6885, 0.6684], ["O", 0.6503, 0.3336, 0.6703], ["O", 0.4122, 0.2878, 0.7263], ["O", 0.0443, 0.6435, 0.8387], ["O", 0.1366, 0.5078, 0.7848], ["Lu", 0.5622, 0.2721, 0.7543], ["Lu", 0.7289, 0.7044, 0.8707], ["Lu", 0.3338, 0.0467, 0.9268], ["O", 0.3626, 0.6789, 0.6664], ["O", 0.7503, 0.3603, 0.727], ["O", 0.8506, 0.7253, 0.797], ["O", 0.9268, 0.238, 0.7802], ["O", 0.1813, 0.4832, 0.7274], ["O", 0.9819, 0.4985, 0.668], ["Lu", 0.8464, 0.5358, 0.6957], ["O", 0.3228, 0.2306, 0.9037], ["O", 0.557, 0.3079, 0.8311], ["Sn", 0.2083, 0.678, 0.8122], ["O", 0.9553, 0.8514, 0.8534], ["Sn", 0.5203, 0.8334, 0.6907], ["Sn", 0.9874, 0.8272, 0.9343], ["Sn", 0.6724, 0.6731, 0.7696], ["O", 0.148, 0.3018, 0.9608], ["O", 0.2007, 0.948, 0.7352], ["O", 0.2618, 0.0543, 0.8503], ["O", 0.9558, 0.1414, 0.9016]]}, "definitions": "The barrier for holes is the channel's valence edge less the insulator's, and that for electrons is the insulator's conduction edge less the channel's. By our own rule, the glass's valence edge passes over one filled level for every 20 anions, which in oxides usually puts it 0.2 to 0.7 eV under the highest, and with nitrogen can put it further. Its conduction edge passes over up to as many empty levels that are spread over fewer than ten atoms.", "run_times": ["r²SCAN and HSE06 on the channel's crystal (4 atoms): 11 s on 16 vCPUs (Intel Xeon).", "melt, quench and vibrations of the glass with PET-MAD, 6 runs (106 atoms): 995 to 1,423 s each on 4 vCPUs (Intel Xeon).", "r²SCAN relaxation of the glass in the DFT code, 6 runs (106 atoms): 436 to 1,672 s each on 16 vCPUs (AMD EPYC, Intel Xeon).", "levels of the glass in the DFT code, once with HSE06 and twice with dielectric-dependent PBE0, 6 runs (106 atoms): 531 to 968 s each on 16 vCPUs (AMD EPYC, Intel Xeon).", "melt and quench of the insulator on the channel with PET-MAD, 10 runs (283 atoms): 881 to 1,497 s each on 16 vCPUs (AMD EPYC).", "r²SCAN relaxation of the stack in the DFT code, 10 runs (373 atoms): 369 to 1,228 s each on 16 vCPUs (AMD EPYC, Intel Xeon)."]}